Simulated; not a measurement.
{"material": "amorphous Zr₅₅Cu₃₀Al₁₀Ni₅", "nominal_atomic_percent": {"Al": 10.0, "Cu": 30.0, "Ni": 5.0, "Zr": 55.0}, "how_its_cells_were_made": "The learned potential PET-MAD-S 1.6 cooled 6 melts of about 100 atoms (starting temperature 2100 to 2300 K) at 23 to 26 K/ps, with its pressure corrected to DFT's, to 45% of their starting temperature, and then to 300 K in a few ps. VASP, in r²SCAN at one k-point, without spin, then relaxed each glass's atoms and volume at 0 K. So fast a quench leaves more disorder than a real glass has, and the composition may really crystallise or unmix.", "cell": "Number 1 of 6. One cell's values scatter about the glass's.", "atoms_in_the_cell": {"Al": 10, "Cu": 30, "Ni": 5, "Zr": 55}, "structure": {"method": "A learned potential's quench, relaxed in r²SCAN by VASP.", "cubic_cell_side_angstrom": 12.248, "positions_angstrom": {"Al": [[0.11, 11.07, 8.41], [3.8, 12.18, 8.25], [3.16, 6.19, 10.13], [4.6, 6.84, 5.77], [0.39, 1.85, 6.19], [3.21, 11.43, 3.59], [7.74, 6.0, 9.74], [9.18, 6.46, 5.12], [10.57, 9.92, 1.49], [2.51, 7.14, 7.36]], "Cu": [[11.98, 1.25, 3.91], [8.67, 9.47, 0.04], [3.05, 3.64, 9.29], [3.07, 9.41, 8.8], [2.97, 1.83, 6.78], [0.02, 9.3, 5.21], [6.97, 9.91, 7.51], [1.09, 6.29, 11.62], [8.26, 11.45, 10.41], [9.49, 1.36, 7.12], [6.3, 2.41, 0.63], [2.62, 3.88, 2.44], [7.96, 7.63, 7.44], [10.61, 5.33, 3.39], [5.47, 12.04, 2.87], [5.56, 2.33, 3.33], [10.34, 7.58, 9.72], [7.11, 5.56, 0.62], [9.54, 1.43, 4.58], [6.53, 5.73, 4.41], [2.08, 11.87, 1.33], [3.41, 8.54, 11.14], [8.65, 6.96, 11.66], [4.16, 5.28, 7.86], [1.88, 1.43, 11.83], [1.22, 9.14, 7.16], [7.17, 1.52, 10.65], [0.42, 3.78, 4.05], [5.13, 9.98, 4.06], [10.24, 5.24, 10.52]], "Ni": [[9.89, 5.23, 0.99], [4.65, 6.27, 12.02], [0.87, 2.26, 1.73], [9.49, 11.24, 8.14], [10.03, 11.86, 3.05]], "Zr": [[7.41, 10.13, 2.46], [2.08, 11.21, 10.67], [7.72, 1.12, 2.67], [4.41, 1.33, 10.7], [10.5, 2.59, 2.22], [2.66, 3.9, 11.93], [5.3, 7.6, 8.93], [8.01, 11.39, 5.39], [2.3, 5.86, 4.18], [6.81, 5.28, 7.08], [8.65, 3.47, 11.98], [1.96, 11.53, 6.14], [6.44, 11.64, 0.11], [5.03, 4.55, 1.78], [5.1, 0.43, 5.55], [9.25, 0.16, 0.48], [8.25, 3.28, 8.86], [2.37, 1.85, 4.04], [7.07, 8.4, 5.1], [3.92, 1.42, 1.46], [12.14, 6.54, 5.99], [1.81, 4.21, 6.67], [12.14, 7.62, 2.96], [8.54, 7.25, 2.32], [1.01, 9.37, 0.45], [2.75, 6.95, 1.33], [0.4, 11.02, 3.2], [11.3, 3.23, 8.29], [2.53, 8.72, 4.2], [4.03, 10.0, 1.18], [6.25, 8.21, 12.15], [11.79, 3.17, 11.35], [10.38, 3.72, 5.52], [10.98, 10.29, 10.76], [4.49, 9.69, 6.67], [5.28, 7.44, 2.82], [7.12, 0.23, 8.21], [0.74, 8.27, 9.66], [11.01, 11.82, 5.93], [10.33, 0.85, 9.75], [8.12, 9.01, 9.67], [1.29, 1.55, 9.04], [5.24, 2.67, 7.96], [11.05, 7.42, 0.02], [0.65, 5.37, 9.2], [7.36, 2.52, 5.79], [8.02, 4.2, 3.03], [10.46, 9.02, 7.31], [11.96, 0.27, 0.43], [5.28, 10.43, 10.05], [9.86, 9.36, 4.18], [5.59, 4.36, 10.67], [9.9, 5.82, 7.85], [0.26, 4.87, 1.53], [4.59, 3.89, 5.15]]}}, "density": {"method": "The volume that VASP's r²SCAN gave after the learned potential's quench.", "known_error": "Against 31 measured amorphous metals it was 3% high on average, and its root-mean-square error in a change was 9%.", "g_per_cm3": 6.77}, "resistivity": {"method": "Calculated by the Kubo–Greenwood formula, in r²SCAN without spin, by our plane-wave PAW DFT code, at 500 eV on a shifted 3×3×3 mesh. The formula's delta function is broadened to a half-width of 0.1 eV at 1/e of its height. The conductivity is averaged over the axes. The structure is VASP's relaxed one, with no thermal motion, so the temperature enters only by the Fermi function. Spin–orbit coupling, localisation beyond the cell, and a real sample's impurities, voids and surfaces are left out.", "known_error": "It narrowly missed our bar on 93 measured amorphous metals with under 40% of Mn, Fe and Co. It was about 10% low on average, and the root-mean-square error of the logarithm was 26% (32% among films), against 53% for one constant. By a split made afterwards, the 71 that are based on transition metals give 21% against 28%, with 83% of clearly different pairs in the right order, where our bar is 85%. All ten that measure over 300 µΩ cm came out at 0.4 to 0.7 of that. Only one of the 93 held nitrogen, and none was a boride or phosphide of an early transition metal.", "cautions": ["Some of these results are doubtful; see the notes after them."], "at_300_k_microohm_cm": 187.0, "at_other_broadenings_microohm_cm": {"0.05 eV": 199.0, "0.2 eV": 177.0, "0.4 eV": 172.0}, "notes_on_the_results": {"cautions": ["In this cell, the program found no broadening at which the conductivity is level at 300 K.", "Among the checked alloys that were calculated at 100 to 200 µΩ cm, one constant did as well as this method (22%), so a small difference from another such alloy may not be real."]}}, "density_of_states": {"method": "Our sums over the same levels, in r²SCAN without spin, by our plane-wave PAW DFT code, each broadened by exp(−x²/s²) with s = 0.15 eV, and counting both spins.", "known_error": "It wasn't checked against measurements. A measured Sommerfeld coefficient is larger than the bare one, by the electrons' coupling to vibrations and spins.", "at_the_fermi_level_per_ev_and_atom": 0.83}, "run_times": ["r²SCAN ground state and Kubo–Greenwood sums in our DFT code (100 atoms): 301 s on 16 vCPUs (AMD EPYC)."]}